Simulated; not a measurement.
{"material": "Nb₆C₅ on O-terminated diamond(001)", "family": "contacts to diamond", "design": {"semiconductor": "diamond", "face": "(001)", "contact": "Nb6C5", "termination": "O"}, "name": "Nb₆C₅ on O-terminated diamond(001)", "semiconductor": "diamond", "semiconductor_face": "(001)", "contact": "Nb6C5", "contact_structure": "relaxed from COD 1536531", "contact_space_group": "C2/m", "spin": "none, so any magnetic order is left out", "terminating_element": "O", "segregated_element": null, "method": "Periodic cells of alternating semiconductor and contact, each with two interfaces and its own orientation of the contact, which takes the strain. The learned potential PET-MAD chose each cell's endings and arrangement. Our DFT code then relaxed all but the semiconductor's middle in r²SCAN (PAW, 480 eV). A barrier joins r²SCAN's Fermi level to the bulk's HSE06 band edges through the electrostatic potential in that middle, with spin–orbit coupling in the valence edge. It and the interface energy are means of the cell's two interfaces. The interface energy is against the bulk semiconductor and the strained contact, whose strain energy is the learned potential's, at the chemical potentials given, which are in the middle of any range that is left free, and against the pure element for any added atoms. That with no reservoir has each cell at the potentials that favour it least, of those that the two crystals allow. A relaxation has settled once its forces are under 0.12 eV/Å and the next step promises under 0.03 eV, or once they are under 0.35 eV/Å and two steps have gained under 0.03 eV.", "check_against_measurements": {"summary": "This method failed its comparison with measurements on such contacts. Against published hole barriers of 38 contacts on bare or terminated diamond, it was 0.62 eV off (root mean square), and 0.31 eV too high on average. The difference between two contacts or terminations was 0.66 eV off, which ties with the 0.67 eV of predicting none. Compounds and interface energies are unchecked. That comparison came before terminated faces were made to keep their order, and a rerun of most of those cases was no better. The calculated gap is 5.30 eV, against a measured 5.47 (as quoted by Baumann and Nemanich, Journal of Applied Physics 83, 2072, 1998). So these values are this method's, and aren't known to be a real contact's.", "properties": {}}, "notes": ["the interface energy includes the added atoms' binding, against their own gas or crystal, so it can be negative", "every interface is clean and at 0 K; the search lets the outer 3 to 4 Å of each crystal mix, which for a reactive metal can take up most or all of the contact, as that may be only 11 Å thick", "the search is short and can miss the lowest arrangement, and the barriers have no image lowering or band bending", "the k-mesh is shifted to leave out the zone's centre, so states at a band's very edge aren't sampled; a negative barrier means that the Fermi level lies in the band, and its size is rough", "VASP supplied the band edges' small steps from the k-mesh to the true extrema, and the spin–orbit shift", "each face has one terminating atom for each of its outer atoms, and the search favoured arrangements that keep that layer on it under the contact"], "electron_barrier_eV": 3.63, "hole_barrier_eV": 1.67, "hse06_band_gap_eV": 5.3, "interface_energy_J_per_m2": -1.66, "interface_energy_with_no_reservoir_J_per_m2": -1.66, "values_are": "means over the cells", "cells_without_a_result": 0, "barrier_standard_error_eV": 0.3, "barrier_standard_error_is": "from the 0.52 eV by which such a contact's cells usually scatter", "chemical_potentials_against_the_elements_eV": {"C": 0.0, "Nb": -1.38}, "cells": [{"contact_face": "(010)", "contact_strains_percent": [3.3, -2.6], "area_angstrom2": 57.1, "formula": "C212Nb40O18", "electron_barrier_eV": 3.49, "hole_barrier_eV": 1.8, "interface_energy_J_per_m2": -1.64, "rough_electron_barriers_at_the_semiconductors_upper_and_lower_faces_from_the_field_in_its_middle_eV": [3.62, 3.37], "k_mesh": [6, 4, 1], "largest_force_eV_per_angstrom": 0.23, "relaxation_settled": true, "thickest_mixed_layer_angstrom": 0.0, "contact_atoms": 72, "contact_atoms_over_3.6_angstrom_from_the_semiconductors": 60, "structure_from_the_learned_potential": {"lattice_angstrom": [[2.518, 5.035, 0.0], [-10.071, 2.518, 0.0], [0.614, -0.795, 36.792]], "species": ["C", "C", "C", "C", "Nb", "Nb", "Nb", "Nb", "Nb", "Nb", "Nb", "Nb", "C", "C", "C", "C", "C", "C", "Nb", "Nb", "Nb", "Nb", "O", "O", "O", "O", "O", "O", "O", "O", "O", "C", "C", "C", "C", "C", "C", "C", "C", "C", "C", "C", "C", "C", "C", "C", "C", "C", "C", "C", "C", "C", "C", "C", "C", "C", "C", "C", "C", "C", "C", "C", "C", "C", "C", "C", "C", "C", "C", "C", "C", "C", "C", "C", "C", "C", "C", "C", "C", "C", "C", "C", "C", "C", "C", "C", "C", "C", "C", "C", "C", "C", "C", "C", "C", "C", "C", "C", "C", "C", "C", "C", "C", "C", "C", "C", "C", "C", "C", "C", "C", "C", "C", "C", "C", "C", "C", "C", "C", "C", "C", "C", "C", "C", "C", "C", "C", "C", "C", "C", "C", "C", "C", "C", "C", "C", "C", "C", "C", "C", "C", "C", "C", "C", "C", "C", "C", "C", "C", "C", "C", "C", "C", "C", "C", "C", "C", "C", "C", "C", "C", "C", "C", "C", "C", "C", "C", "C", "C", "C", "C", "C", "C", "C", "C", "C", "C", "C", "C", "C", "C", "C", "C", "C", "C", "C", "C", "C", "C", "C", "C", "C", "C", "C", "C", "C", "C", "C", "C", "C", "C", "C", "C", "C", "C", "C", "C", "C", "C", "C", "C", "O", "O", "O", "O", "O", "O", "O", "O", "O", "Nb", "Nb", "Nb", "Nb", "C", "C", "C", "C", "C", "C", "Nb", "Nb", "Nb", "Nb", "Nb", "Nb", "Nb", "Nb", "C", "C", "C", "C", "C", "C", "Nb", "Nb", "Nb", "Nb", "C", "C", "C", "C", "Nb", "Nb", "Nb", "Nb", "Nb", "Nb", "Nb", "Nb", "C", "C", "C", "C", "C", "C", "Nb", "Nb", "Nb", "Nb"], "cartesian_positions_angstrom": [[-0.052, 1.323, -14.911], [-6.937, 4.467, -14.89], [-0.696, 5.723, -14.863], [-3.807, 5.089, -14.826], [-7.31, 6.607, -14.773], [-0.317, 3.586, -14.77], [-6.583, 2.324, -14.74], [-3.581, 2.829, -14.661], [-1.565, 1.091, -13.467], [-8.567, 4.082, -13.469], [-2.314, 5.357, -13.365], [-5.33, 4.822, -13.364], [1.19, 3.836, -13.259], [-5.693, 6.982, -13.147], [-1.97, 3.199, -13.042], [-5.018, 2.582, -13.009], [-0.041, 1.308, -11.968], [-3.806, 5.168, -11.831], [-7.427, 6.868, -11.758], [-0.228, 3.262, -11.724], [-6.611, 2.193, -11.712], [-3.552, 3.348, -11.143], [-1.558, 3.724, -10.253], [-5.716, 3.662, -10.204], [1.188, 3.826, -10.175], [-6.472, 6.361, -10.165], [-4.365, 1.497, -10.052], [-4.334, 6.22, -9.888], [-7.8, 3.75, -9.668], [-2.271, 1.229, -9.645], [-0.008, 1.313, -9.565], [-6.451, 3.743, -9.056], [-3.619, 1.299, -8.981], [-6.789, 6.307, -8.856], [-1.747, 3.783, -8.853], [-3.333, 3.778, -8.848], [1.619, 3.784, -8.84], [-8.889, 3.779, -8.793], [-3.844, 6.283, -8.784], [-1.207, 1.264, -8.779], [-6.367, 5.015, -8.094], [-1.282, 5.054, -8.07], [-6.293, 2.531, -8.054], [-3.68, 2.537, -8.025], [-3.715, 5.017, -8.02], [-1.288, 2.536, -7.973], [-8.886, 2.512, -7.971], [1.268, 2.531, -7.98], [1.294, 5.026, -7.96], [-5.054, 5.023, -7.195], [-5.008, 2.549, -7.178], [-0.008, 5.016, -7.146], [-7.578, 2.498, -7.131], [-0.005, 2.558, -7.121], [-2.502, 5.087, -7.103], [-7.564, 4.994, -7.095], [-2.506, 2.497, -7.061], [-0.01, 0.018, -7.046], [-5.034, 3.786, -6.272], [-5.044, 6.278, -6.263], [-5.026, 1.289, -6.243], [-7.559, 3.762, -6.221], [-0.008, 3.782, -6.23], [-2.505, 3.795, -6.216], [-2.52, 1.25, -6.215], [-7.551, 6.285, -6.208], [-0.006, 1.276, -6.197], [-6.289, 3.768, -5.353], [-3.778, 3.795, -5.354], [-3.78, 6.298, -5.36], [-6.294, 6.281, -5.344], [-3.779, 1.264, -5.34], [1.256, 3.774, -5.335], [-8.813, 3.772, -5.326], [-1.257, 3.785, -5.328], [-1.264, 1.259, -5.326], [-3.779, 5.041, -4.456], [-6.295, 2.517, -4.457], [-3.777, 2.527, -4.459], [-6.288, 5.032, -4.452], [-8.81, 2.508, -4.447], [1.259, 2.518, -4.445], [1.262, 5.035, -4.445], [-1.262, 5.042, -4.445], [-1.261, 2.519, -4.442], [-7.553, 2.518, -3.561], [-7.553, 5.036, -3.561], [-5.036, 2.518, -3.561], [-5.036, 5.036, -3.561], [-2.518, 2.518, -3.561], [-2.518, 5.036, -3.561], [0.0, 0.0, -3.561], [0.0, 2.518, -3.561], [0.0, 5.036, -3.561], [-7.553, 3.777, -2.67], [-7.553, 6.294, -2.67], [-5.036, 3.777, -2.67], [-5.036, 6.294, -2.67], [-2.518, 3.777, -2.67], [-5.036, 1.259, -2.67], [0.0, 1.259, -2.67], [0.0, 3.777, -2.67], [-2.518, 1.259, -2.67], [-3.777, 6.294, -1.78], [-6.294, 3.777, -1.78], [-3.777, 1.259, -1.78], [-3.777, 3.777, -1.78], [-1.259, 1.259, -1.78], [-1.259, 3.777, -1.78], [-6.294, 6.294, -1.78], [-8.812, 3.777, -1.78], [1.259, 3.777, -1.78], [-6.294, 2.518, -0.89], [-6.294, 5.036, -0.89], [-3.777, 2.518, -0.89], [-3.777, 5.036, -0.89], [-1.259, 2.518, -0.89], [-1.259, 5.036, -0.89], [-8.812, 2.518, -0.89], [1.259, 2.518, -0.89], [1.259, 5.036, -0.89], [-2.518, 5.036, 0.0], [-5.036, 2.518, 0.0], [0.0, 5.036, 0.0], [-2.518, 2.518, 0.0], [0.0, 0.0, 0.0], [0.0, 2.518, 0.0], [-5.036, 5.036, 0.0], [-7.553, 2.518, 0.0], [-7.553, 5.036, 0.0], [-2.518, 6.294, 0.89], [-5.036, 3.777, 0.89], [-2.518, 1.259, 0.89], [-2.518, 3.777, 0.89], [0.0, 1.259, 0.89], [0.0, 3.777, 0.89], [-5.036, 6.294, 0.89], [-7.553, 3.777, 0.89], [-7.553, 6.294, 0.89], [-1.259, 3.777, 1.78], [-3.777, 1.259, 1.78], [1.259, 3.777, 1.78], [-1.259, 1.259, 1.78], [-6.294, 6.294, 1.78], [-8.812, 3.777, 1.78], [-3.777, 3.777, 1.78], [-3.777, 6.294, 1.78], [-6.294, 3.777, 1.78], [-1.259, 5.036, 2.67], [-3.777, 2.518, 2.67], [1.259, 5.036, 2.67], [-1.259, 2.518, 2.67], [-8.812, 2.518, 2.67], [1.259, 2.518, 2.67], [-3.777, 5.036, 2.67], [-6.294, 2.518, 2.67], [-6.294, 5.036, 2.67], [0.0, 2.518, 3.561], [0.0, 5.036, 3.561], [-7.553, 5.036, 3.561], [0.0, 0.0, 3.561], [-5.036, 5.036, 3.561], [-7.553, 2.518, 3.561], [-2.518, 2.518, 3.561], [-2.518, 5.036, 3.561], [-5.036, 2.518, 3.561], [-5.032, 6.295, 4.426], [-7.558, 6.3, 4.438], [-5.03, 3.772, 4.438], [-7.553, 3.782, 4.434], [-2.522, 6.289, 4.446], [-0.008, 1.27, 4.459], [-2.518, 3.765, 4.462], [-2.518, 1.258, 4.478], [-0.012, 3.776, 4.477], [-6.296, 6.282, 5.3], [-3.774, 6.301, 5.309], [-6.289, 3.781, 5.315], [-8.811, 3.788, 5.312], [-3.772, 3.759, 5.322], [1.255, 3.8, 5.351], [-3.784, 1.236, 5.362], [-1.263, 1.271, 5.4], [-1.273, 3.762, 5.399], [-8.804, 2.497, 6.147], [-3.786, 5.059, 6.158], [-6.291, 5.012, 6.208], [1.265, 2.556, 6.213], [-6.302, 2.542, 6.201], [-3.795, 2.476, 6.212], [1.266, 5.067, 6.291], [-1.291, 4.994, 6.298], [-1.262, 2.518, 6.356], [-5.006, 5.032, 7.04], [-7.579, 2.52, 7.041], [-7.551, 5.025, 7.084], [-5.032, 2.506, 7.088], [-9.978, 2.522, 7.1], [-2.605, 5.044, 7.157], [-0.022, 5.033, 7.214], [0.077, 2.519, 7.218], [-2.629, 2.519, 7.238], [-4.708, 3.79, 7.875], [-7.918, 3.756, 7.892], [-5.014, 6.294, 7.904], [-7.414, 6.294, 7.939], [-2.609, 6.304, 7.953], [0.493, 1.222, 8.012], [-3.076, 3.809, 8.04], [-2.646, 1.243, 8.082], [0.07, 3.78, 8.112], [-3.841, 6.35, 8.731], [-6.197, 6.286, 8.729], [1.583, 3.845, 8.793], [-5.237, 3.833, 9.101], [-7.445, 3.704, 9.13], [-0.642, 3.75, 9.17], [-2.269, 1.232, 9.281], [0.256, 1.134, 9.392], [-2.938, 3.892, 9.435], [1.54, 5.072, 10.757], [-1.625, 4.773, 10.789], [-4.584, 3.684, 10.849], [-8.121, 3.67, 10.872], [-4.438, 1.705, 11.0], [-8.279, 5.62, 11.122], [-6.352, 3.668, 12.266], [-0.032, 4.939, 12.306], [-3.118, 4.298, 12.336], [-9.596, 3.041, 12.339], [-5.958, 1.54, 12.576], [-6.743, 5.801, 12.601], [-2.918, 2.03, 12.608], [0.282, 2.796, 12.636], [-4.712, 4.054, 13.902], [-7.988, 3.285, 13.91], [-1.665, 4.567, 13.916], [-0.968, 0.26, 13.926], [-4.466, 1.788, 14.045], [-5.084, 6.189, 14.042], [-8.235, 5.551, 14.071], [-1.326, 2.412, 14.087], [-9.498, 3.035, 15.604], [-3.201, 4.307, 15.596], [-3.501, 6.392, 15.62], [0.274, 2.604, 15.629], [-6.677, 5.984, 15.627], [-2.915, 2.219, 15.626], [-8.236, 5.557, 17.195], [-4.466, 1.782, 17.201], [-5.085, 6.188, 17.199], [-1.323, 2.41, 17.201], [-4.725, 4.039, 17.286], [-0.952, 0.262, 17.282], [-7.971, 3.302, 17.279], [-1.686, 4.564, 17.29], [-6.713, 5.82, 18.689], [-2.948, 2.044, 18.7], [-5.984, 1.52, 18.704], [0.305, 2.777, 18.685], [-6.339, 3.672, 18.779], [-0.067, 4.926, 18.777], [-9.5, 3.04, 18.773], [-3.201, 4.299, 18.787], [-8.245, 5.558, 20.362], [-4.451, 1.783, 20.388], [-4.741, 3.871, 20.373], [1.519, 5.128, 20.334], [-7.938, 3.466, 20.336], [-1.651, 4.731, 20.375]]}, "structure_relaxed_in_r2scan": {"lattice_angstrom": [[2.518, 5.035, 0.0], [-10.071, 2.518, 0.0], [0.596, -0.839, 36.768]], "species": ["C", "C", "C", "C", "Nb", "Nb", "Nb", "Nb", "Nb", "Nb", "Nb", "Nb", "C", "C", "C", "C", "C", "C", "Nb", "Nb", "Nb", "Nb", "O", "O", "O", "O", "O", "O", "O", "O", "O", "C", "C", "C", "C", "C", "C", "C", "C", "C", "C", "C", "C", "C", "C", "C", "C", "C", "C", "C", "C", "C", "C", "C", "C", "C", "C", "C", "C", "C", "C", "C", "C", "C", "C", "C", "C", "C", "C", "C", "C", "C", "C", "C", "C", "C", "C", "C", "C", "C", "C", "C", "C", "C", "C", "C", "C", "C", "C", "C", "C", "C", "C", "C", "C", "C", "C", "C", "C", "C", "C", "C", "C", "C", "C", "C", "C", "C", "C", "C", "C", "C", "C", "C", "C", "C", "C", "C", "C", "C", "C", "C", "C", "C", "C", "C", "C", "C", "C", "C", "C", "C", "C", "C", "C", "C", "C", "C", "C", "C", "C", "C", "C", "C", "C", "C", "C", "C", "C", "C", "C", "C", "C", "C", "C", "C", "C", "C", "C", "C", "C", "C", "C", "C", "C", "C", "C", "C", "C", "C", "C", "C", "C", "C", "C", "C", "C", "C", "C", "C", "C", "C", "C", "C", "C", "C", "C", "C", "C", "C", "C", "C", "C", "C", "C", "C", "C", "C", "C", "C", "C", "C", "C", "C", "C", "C", "C", "C", "C", "C", "C", "O", "O", "O", "O", "O", "O", "O", "O", "O", "Nb", "Nb", "Nb", "Nb", "C", "C", "C", "C", "C", "C", "Nb", "Nb", "Nb", "Nb", "Nb", "Nb", "Nb", "Nb", "C", "C", "C", "C", "C", "C", "Nb", "Nb", "Nb", "Nb", "C", "C", "C", "C", "Nb", "Nb", "Nb", "Nb", "Nb", "Nb", "Nb", "Nb", "C", "C", "C", "C", "C", "C", "Nb", "Nb", "Nb", "Nb"], "cartesian_positions_angstrom": [[-0.009, 1.397, -14.888], [-6.902, 4.54, -14.894], [-0.637, 5.795, -14.881], [-3.767, 5.16, -14.83], [-7.275, 6.678, -14.723], [-0.25, 3.667, -14.741], [-6.543, 2.403, -14.72], [-3.54, 2.886, -14.652], [-1.552, 1.188, -13.406], [-8.514, 4.139, -13.413], [-2.244, 5.393, -13.355], [-5.296, 4.93, -13.351], [1.258, 3.906, -13.262], [-5.649, 7.059, -13.142], [-1.933, 3.282, -13.091], [-5.008, 2.667, -13.04], [-0.002, 1.408, -11.976], [-3.752, 5.206, -11.863], [-7.385, 6.943, -11.736], [-0.201, 3.395, -11.716], [-6.54, 2.262, -11.681], [-3.514, 3.34, -11.203], [-1.519, 3.717, -10.243], [-5.724, 3.676, -10.208], [1.203, 3.833, -10.173], [-6.461, 6.355, -10.16], [-4.37, 1.526, -10.056], [-4.327, 6.199, -9.895], [-7.803, 3.737, -9.678], [-2.287, 1.221, -9.647], [-0.013, 1.31, -9.572], [-6.455, 3.748, -9.057], [-3.621, 1.309, -8.984], [-6.786, 6.305, -8.862], [-1.741, 3.777, -8.862], [-3.331, 3.771, -8.86], [1.623, 3.788, -8.845], [-8.892, 3.78, -8.8], [-3.848, 6.277, -8.79], [-1.21, 1.265, -8.788], [-6.363, 5.018, -8.1], [-1.284, 5.05, -8.084], [-6.297, 2.528, -8.066], [-3.682, 2.534, -8.03], [-3.714, 5.013, -8.025], [-1.285, 2.539, -7.98], [-8.891, 2.509, -7.977], [1.264, 2.535, -7.983], [1.298, 5.03, -7.966], [-5.052, 5.018, -7.193], [-5.008, 2.542, -7.18], [-0.006, 5.016, -7.154], [-7.576, 2.498, -7.141], [-0.009, 2.565, -7.119], [-2.499, 5.083, -7.105], [-7.561, 4.997, -7.097], [-2.504, 2.499, -7.066], [-0.012, 0.016, -7.043], [-5.037, 3.779, -6.272], [-5.04, 6.28, -6.265], [-5.026, 1.286, -6.244], [-7.561, 3.759, -6.226], [-0.006, 3.79, -6.228], [-2.504, 3.791, -6.218], [-2.519, 1.248, -6.22], [-7.551, 6.284, -6.204], [-0.007, 1.279, -6.204], [-6.292, 3.766, -5.354], [-3.776, 3.788, -5.354], [-3.777, 6.298, -5.36], [-6.291, 6.284, -5.341], [-3.776, 1.264, -5.339], [1.256, 3.775, -5.331], [-8.815, 3.779, -5.329], [-1.259, 3.785, -5.331], [-1.262, 1.259, -5.326], [-3.778, 5.04, -4.46], [-6.294, 2.516, -4.46], [-3.777, 2.523, -4.455], [-6.291, 5.03, -4.456], [-8.811, 2.516, -4.449], [1.259, 2.519, -4.443], [1.261, 5.036, -4.444], [-1.261, 5.04, -4.446], [-1.262, 2.521, -4.445], [-7.553, 2.518, -3.561], [-7.553, 5.036, -3.561], [-5.036, 2.518, -3.561], [-5.036, 5.036, -3.561], [-2.518, 2.518, -3.561], [-2.518, 5.036, -3.561], [0.0, 0.0, -3.561], [0.0, 2.518, -3.561], [0.0, 5.036, -3.561], [-7.553, 3.777, -2.67], [-7.553, 6.294, -2.67], [-5.036, 3.777, -2.67], [-5.036, 6.294, -2.67], [-2.518, 3.777, -2.67], [-5.036, 1.259, -2.67], [0.0, 1.259, -2.67], [0.0, 3.777, -2.67], [-2.518, 1.259, -2.67], [-3.777, 6.294, -1.78], [-6.294, 3.777, -1.78], [-3.777, 1.259, -1.78], [-3.777, 3.777, -1.78], [-1.259, 1.259, -1.78], [-1.259, 3.777, -1.78], [-6.294, 6.294, -1.78], [-8.812, 3.777, -1.78], [1.259, 3.777, -1.78], [-6.294, 2.518, -0.89], [-6.294, 5.036, -0.89], [-3.777, 2.518, -0.89], [-3.777, 5.036, -0.89], [-1.259, 2.518, -0.89], [-1.259, 5.036, -0.89], [-8.812, 2.518, -0.89], [1.259, 2.518, -0.89], [1.259, 5.036, -0.89], [-2.518, 5.036, 0.0], [-5.036, 2.518, 0.0], [0.0, 5.036, 0.0], [-2.518, 2.518, 0.0], [0.0, 0.0, 0.0], [0.0, 2.518, 0.0], [-5.036, 5.036, 0.0], [-7.553, 2.518, 0.0], [-7.553, 5.036, 0.0], [-2.518, 6.294, 0.89], [-5.036, 3.777, 0.89], [-2.518, 1.259, 0.89], [-2.518, 3.777, 0.89], [0.0, 1.259, 0.89], [0.0, 3.777, 0.89], [-5.036, 6.294, 0.89], [-7.553, 3.777, 0.89], [-7.553, 6.294, 0.89], [-1.259, 3.777, 1.78], [-3.777, 1.259, 1.78], [1.259, 3.777, 1.78], [-1.259, 1.259, 1.78], [-6.294, 6.294, 1.78], [-8.812, 3.777, 1.78], [-3.777, 3.777, 1.78], [-3.777, 6.294, 1.78], [-6.294, 3.777, 1.78], [-1.259, 5.036, 2.67], [-3.777, 2.518, 2.67], [1.259, 5.036, 2.67], [-1.259, 2.518, 2.67], [-8.812, 2.518, 2.67], [1.259, 2.518, 2.67], [-3.777, 5.036, 2.67], [-6.294, 2.518, 2.67], [-6.294, 5.036, 2.67], [0.0, 2.518, 3.561], [0.0, 5.036, 3.561], [-7.553, 5.036, 3.561], [0.0, 0.0, 3.561], [-5.036, 5.036, 3.561], [-7.553, 2.518, 3.561], [-2.518, 2.518, 3.561], [-2.518, 5.036, 3.561], [-5.036, 2.518, 3.561], [-5.032, 6.293, 4.43], [-7.558, 6.296, 4.442], [-5.037, 3.771, 4.439], [-7.557, 3.782, 4.435], [-2.511, 6.292, 4.443], [-0.006, 1.27, 4.458], [-2.518, 3.767, 4.461], [-2.514, 1.253, 4.473], [-0.008, 3.781, 4.473], [-6.294, 6.28, 5.301], [-3.769, 6.308, 5.308], [-6.297, 3.775, 5.317], [-8.814, 3.788, 5.314], [-3.777, 3.766, 5.324], [1.255, 3.797, 5.352], [-3.776, 1.233, 5.357], [-1.26, 1.274, 5.403], [-1.268, 3.764, 5.402], [-8.803, 2.496, 6.145], [-3.783, 5.061, 6.16], [-6.291, 5.009, 6.204], [1.264, 2.552, 6.21], [-6.297, 2.543, 6.209], [-3.791, 2.478, 6.217], [1.274, 5.064, 6.287], [-1.285, 5.003, 6.298], [-1.261, 2.521, 6.36], [-5.009, 5.043, 7.043], [-7.582, 2.517, 7.043], [-7.553, 5.034, 7.08], [-5.035, 2.51, 7.096], [-9.977, 2.524, 7.105], [-2.603, 5.052, 7.153], [-0.01, 5.035, 7.221], [0.077, 2.516, 7.222], [-2.616, 2.519, 7.252], [-4.69, 3.799, 7.872], [-7.922, 3.759, 7.879], [-5.025, 6.299, 7.905], [-7.419, 6.294, 7.931], [-2.605, 6.31, 7.962], [0.501, 1.224, 8.003], [-3.065, 3.815, 8.028], [-2.657, 1.243, 8.096], [0.131, 3.782, 8.125], [-3.865, 6.338, 8.732], [-6.214, 6.269, 8.727], [1.549, 3.848, 8.78], [-5.23, 3.856, 9.088], [-7.439, 3.702, 9.111], [-0.62, 3.747, 9.189], [-2.265, 1.213, 9.316], [0.273, 1.116, 9.379], [-2.933, 3.924, 9.423], [1.551, 5.129, 10.747], [-1.588, 4.784, 10.731], [-4.57, 3.744, 10.826], [-8.085, 3.668, 10.853], [-4.414, 1.74, 11.026], [-8.244, 5.65, 11.125], [-6.331, 3.698, 12.273], [-0.021, 4.966, 12.328], [-3.107, 4.326, 12.332], [-9.552, 3.078, 12.342], [-5.969, 1.582, 12.518], [-6.688, 5.811, 12.545], [-2.877, 2.03, 12.569], [0.298, 2.86, 12.593], [-4.686, 4.091, 13.863], [-7.968, 3.301, 13.88], [-1.656, 4.584, 13.874], [-0.931, 0.307, 13.887], [-4.443, 1.811, 14.016], [-5.063, 6.216, 14.046], [-8.212, 5.59, 14.043], [-1.297, 2.443, 14.081], [-9.474, 3.065, 15.582], [-3.179, 4.336, 15.576], [-3.466, 6.405, 15.6], [0.309, 2.618, 15.615], [-6.668, 6.03, 15.603], [-2.895, 2.27, 15.607], [-8.211, 5.588, 17.159], [-4.44, 1.813, 17.164], [-5.065, 6.218, 17.172], [-1.3, 2.439, 17.171], [-4.709, 4.073, 17.278], [-0.934, 0.294, 17.281], [-7.945, 3.321, 17.275], [-1.654, 4.592, 17.282], [-6.688, 5.843, 18.656], [-2.915, 2.067, 18.661], [-5.969, 1.553, 18.665], [0.325, 2.811, 18.652], [-6.319, 3.702, 18.768], [-0.04, 4.954, 18.768], [-9.474, 3.068, 18.775], [-3.179, 4.327, 18.78], [-8.216, 5.586, 20.348], [-4.431, 1.81, 20.371], [-4.712, 3.876, 20.346], [1.56, 5.137, 20.325], [-7.922, 3.511, 20.319], [-1.638, 4.774, 20.348]]}}, {"contact_face": "(11-2)", "contact_strains_percent": [2.8, -4.7], "area_angstrom2": 50.7, "formula": "C173Nb28O16", "electron_barrier_eV": 4.01, "hole_barrier_eV": 1.28, "interface_energy_J_per_m2": -1.77, "rough_electron_barriers_at_the_semiconductors_upper_and_lower_faces_from_the_field_in_its_middle_eV": [4.13, 3.9], "k_mesh": [6, 4, 1], "largest_force_eV_per_angstrom": 0.253, "relaxation_settled": true, "thickest_mixed_layer_angstrom": 0.0, "contact_atoms": 49, "contact_atoms_over_3.6_angstrom_from_the_semiconductors": 39, "structure_from_the_learned_potential": {"lattice_angstrom": [[2.518, 5.035, 0.0], [-7.553, 5.035, 0.0], [2.039, -0.968, 31.706]], "species": ["Nb", "Nb", "C", "C", "Nb", "C", "Nb", "C", "C", "Nb", "Nb", "Nb", "Nb", "O", "O", "O", "O", "O", "O", "O", "O", "C", "C", "C", "C", "C", "C", "C", "C", "C", "C", "C", "C", "C", "C", "C", "C", "C", "C", "C", "C", "C", "C", "C", "C", "C", "C", "C", "C", "C", "C", "C", "C", "C", "C", "C", "C", "C", "C", "C", "C", "C", "C", "C", "C", "C", "C", "C", "C", "C", "C", "C", "C", "C", "C", "C", "C", "C", "C", "C", "C", "C", "C", "C", "C", "C", "C", "C", "C", "C", "C", "C", "C", "C", "C", "C", "C", "C", "C", "C", "C", "C", "C", "C", "C", "C", "C", "C", "C", "C", "C", "C", "C", "C", "C", "C", "C", "C", "C", "C", "C", "C", "C", "C", "C", "C", "C", "C", "C", "C", "C", "C", "C", "C", "C", "C", "C", "C", "C", "C", "C", "C", "C", "C", "C", "C", "C", "C", "C", "C", "C", "C", "C", "C", "C", "C", "C", "C", "C", "C", "C", "C", "C", "C", "C", "C", "C", "C", "C", "C", "C", "C", "C", "O", "O", "O", "O", "O", "O", "O", "O", "Nb", "Nb", "Nb", "Nb", "C", "C", "C", "Nb", "C", "C", "Nb", "Nb", "C", "Nb", "Nb", "C", "Nb", "C", "Nb", "C", "Nb", "C", "Nb", "C", "Nb", "Nb", "C", "Nb", "C", "Nb", "C", "Nb", "C", "Nb", "C", "Nb"], "cartesian_positions_angstrom": [[0.446, 4.89, -12.954], [-4.66, 3.331, -12.65], [-0.776, 6.616, -12.536], [-5.826, 5.164, -12.223], [0.211, 1.68, -12.212], [-0.965, 3.475, -11.768], [-2.192, 5.362, -11.606], [-3.496, 7.184, -11.59], [1.553, 5.396, -11.097], [-4.348, 9.056, -10.813], [-2.295, 2.035, -10.577], [-4.98, 6.298, -10.434], [0.334, 3.957, -10.088], [-1.014, 5.426, -9.492], [-3.714, 5.18, -9.35], [-6.334, 7.433, -9.22], [-6.287, 5.081, -9.221], [-3.686, 2.71, -9.217], [-3.879, 7.625, -9.217], [-1.277, 3.296, -8.938], [-1.225, 1.221, -8.71], [-1.214, 5.584, -8.039], [1.232, 5.029, -8.039], [-3.761, 5.506, -8.009], [-1.236, 7.216, -7.968], [-1.249, 2.416, -7.933], [-3.796, 7.183, -7.932], [-6.313, 5.445, -7.904], [-6.316, 7.083, -7.886], [-2.5, 5.155, -7.214], [0.004, 5.098, -7.158], [-2.518, 7.513, -7.136], [2.496, 5.031, -7.13], [-5.022, 5.118, -7.138], [-5.045, 7.462, -7.088], [-2.511, 2.487, -7.092], [-0.005, 2.456, -7.076], [-2.509, 3.814, -6.313], [-5.033, 3.792, -6.308], [-0.012, 3.79, -6.278], [-5.032, 8.793, -6.274], [-2.502, 6.313, -6.187], [0.02, 6.298, -6.176], [-0.039, 1.232, -6.164], [-5.025, 6.282, -6.143], [-3.771, 3.797, -5.389], [-1.261, 3.793, -5.374], [-3.774, 8.809, -5.368], [1.256, 3.779, -5.37], [-1.255, 6.301, -5.315], [-3.766, 6.29, -5.3], [-6.302, 6.279, -5.303], [-1.266, 1.252, -5.296], [-3.768, 2.534, -4.462], [-1.259, 5.037, -4.456], [-3.769, 7.56, -4.45], [1.253, 2.52, -4.451], [-1.264, 2.531, -4.451], [-3.775, 5.03, -4.45], [-6.297, 5.025, -4.446], [1.256, 5.025, -4.444], [-5.036, 7.553, -3.561], [-7.553, 5.036, -3.561], [-2.518, 5.036, -3.561], [-2.518, 7.553, -3.561], [-5.036, 5.036, -3.561], [0.0, 2.518, -3.561], [0.0, 5.036, -3.561], [-2.518, 2.518, -3.561], [-5.036, 8.812, -2.67], [0.0, 1.259, -2.67], [-2.518, 6.294, -2.67], [-5.036, 3.777, -2.67], [-5.036, 6.294, -2.67], [0.0, 3.777, -2.67], [0.0, 6.294, -2.67], [-2.518, 3.777, -2.67], [-3.777, 6.294, -1.78], [-3.777, 8.812, -1.78], [-1.259, 3.777, -1.78], [-1.259, 6.294, -1.78], [-3.777, 3.777, -1.78], [-6.294, 6.294, -1.78], [1.259, 3.777, -1.78], [-1.259, 1.259, -1.78], [-3.777, 7.553, -0.89], [-6.294, 5.036, -0.89], [-1.259, 5.036, -0.89], [-3.777, 2.518, -0.89], [-3.777, 5.036, -0.89], [-6.294, 7.553, -0.89], [1.259, 5.036, -0.89], [-1.259, 2.518, -0.89], [-2.518, 5.036, 0.0], [-2.518, 7.553, 0.0], [0.0, 2.518, 0.0], [0.0, 5.036, 0.0], [-2.518, 2.518, 0.0], [-5.036, 5.036, 0.0], [-5.036, 7.553, 0.0], [-7.553, 5.036, 0.0], [-2.518, 6.294, 0.89], [-5.036, 3.777, 0.89], [0.0, 3.777, 0.89], [0.0, 6.294, 0.89], [-2.518, 3.777, 0.89], [-5.036, 6.294, 0.89], [-5.036, 8.812, 0.89], [0.0, 1.259, 0.89], [-1.259, 3.777, 1.78], [-1.259, 6.294, 1.78], [-6.294, 6.294, 1.78], [1.259, 3.777, 1.78], [-1.259, 1.259, 1.78], [-3.777, 3.777, 1.78], [-3.777, 6.294, 1.78], [-3.777, 8.812, 1.78], [-1.259, 5.036, 2.67], [-1.259, 7.553, 2.67], [-6.294, 7.553, 2.67], [1.259, 5.036, 2.67], [-1.259, 2.518, 2.67], [-3.777, 5.036, 2.67], [-3.777, 7.553, 2.67], [-6.294, 5.036, 2.67], [0.0, 2.518, 3.561], [0.0, 5.036, 3.561], [-5.036, 5.036, 3.561], [-5.036, 7.553, 3.561], [-7.553, 5.036, 3.561], [-2.518, 2.518, 3.561], [-2.518, 5.036, 3.561], [-2.518, 7.553, 3.561], [-2.528, 6.296, 4.442], [0.002, 6.297, 4.438], [-2.519, 3.775, 4.444], [0.005, 3.776, 4.448], [-5.035, 3.78, 4.443], [0.001, 1.254, 4.447], [-5.038, 8.808, 4.452], [-5.036, 6.296, 4.452], [-1.257, 6.314, 5.301], [-1.252, 3.766, 5.314], [-3.78, 3.799, 5.336], [-3.78, 8.797, 5.332], [-6.299, 6.307, 5.335], [-3.785, 6.28, 5.348], [-1.256, 1.231, 5.347], [1.262, 3.79, 5.366], [-1.246, 5.051, 6.14], [-3.779, 2.582, 6.197], [-6.307, 5.039, 6.188], [-1.25, 2.444, 6.222], [-3.786, 7.492, 6.231], [1.249, 2.568, 6.252], [-3.781, 5.039, 6.276], [1.26, 5.03, 6.318], [-2.433, 5.054, 7.07], [-2.519, 2.525, 7.088], [-2.515, 7.562, 7.105], [-0.082, 5.041, 7.135], [-5.114, 5.04, 7.136], [-0.006, 2.515, 7.173], [-5.038, 7.536, 7.146], [-7.488, 5.024, 7.184], [-2.134, 3.79, 7.86], [-2.098, 6.328, 7.91], [-0.418, 6.321, 7.937], [-5.447, 3.767, 7.945], [-0.44, 3.761, 7.968], [-4.641, 8.778, 7.99], [-5.422, 6.283, 7.993], [0.4, 1.262, 8.05], [-2.632, 3.843, 9.086], [-2.484, 6.328, 9.226], [-0.084, 6.275, 9.262], [-4.879, 6.203, 9.245], [-5.072, 3.722, 9.264], [-5.006, 8.718, 9.307], [-0.164, 3.743, 9.33], [-0.012, 1.231, 9.345], [-1.453, 4.958, 10.338], [-3.796, 7.568, 10.459], [-1.287, 1.754, 10.786], [-4.379, 4.853, 10.86], [-2.586, 3.354, 11.31], [-5.358, 6.743, 11.598], [-2.873, 5.916, 11.886], [1.071, 3.506, 11.89], [-0.024, 5.421, 11.935], [-5.416, 3.763, 12.304], [-1.33, 7.227, 12.392], [-6.571, 5.581, 12.798], [-0.352, 2.318, 12.831], [-1.606, 4.113, 13.142], [-4.157, 7.383, 13.452], [2.039, 4.068, 13.69], [0.766, 5.912, 13.894], [-2.975, 2.655, 14.278], [-4.422, 4.257, 14.44], [-5.658, 6.068, 14.61], [0.651, 2.882, 14.808], [-0.633, 4.608, 15.088], [-1.875, 6.349, 15.438], [-3.266, 8.031, 15.49], [-4.573, 9.668, 15.725], [-2.065, 3.286, 16.153], [-3.392, 4.912, 16.347], [-4.758, 6.621, 16.457], [1.558, 3.326, 16.819], [0.27, 5.049, 17.09], [-0.981, 6.888, 17.249], [-4.761, 3.663, 17.433], [-6.181, 5.285, 17.628], [0.163, 2.053, 18.028], [-1.11, 3.831, 18.202], [-2.448, 5.46, 18.32]]}, "structure_relaxed_in_r2scan": {"lattice_angstrom": [[2.518, 5.035, 0.0], [-7.553, 5.035, 0.0], [2.058, -0.933, 31.696]], "species": ["Nb", "Nb", "C", "C", "Nb", "C", "Nb", "C", "C", "Nb", "Nb", "Nb", "Nb", "O", "O", "O", "O", "O", "O", "O", "O", "C", "C", "C", "C", "C", "C", "C", "C", "C", "C", "C", "C", "C", "C", "C", "C", "C", "C", "C", "C", "C", "C", "C", "C", "C", "C", "C", "C", "C", "C", "C", "C", "C", "C", "C", "C", "C", "C", "C", "C", "C", "C", "C", "C", "C", "C", "C", "C", "C", "C", "C", "C", "C", "C", "C", "C", "C", "C", "C", "C", "C", "C", "C", "C", "C", "C", "C", "C", "C", "C", "C", "C", "C", "C", "C", "C", "C", "C", "C", "C", "C", "C", "C", "C", "C", "C", "C", "C", "C", "C", "C", "C", "C", "C", "C", "C", "C", "C", "C", "C", "C", "C", "C", "C", "C", "C", "C", "C", "C", "C", "C", "C", "C", "C", "C", "C", "C", "C", "C", "C", "C", "C", "C", "C", "C", "C", "C", "C", "C", "C", "C", "C", "C", "C", "C", "C", "C", "C", "C", "C", "C", "C", "C", "C", "C", "C", "C", "C", "C", "C", "C", "C", "O", "O", "O", "O", "O", "O", "O", "O", "Nb", "Nb", "Nb", "Nb", "C", "C", "C", "Nb", "C", "C", "Nb", "Nb", "C", "Nb", "Nb", "C", "Nb", "C", "Nb", "C", "Nb", "C", "Nb", "C", "Nb", "Nb", "C", "Nb", "C", "Nb", "C", "Nb", "C", "Nb", "C", "Nb"], "cartesian_positions_angstrom": [[0.419, 4.909, -12.923], [-4.657, 3.326, -12.591], [-0.817, 6.592, -12.545], [-5.832, 5.15, -12.246], [0.192, 1.649, -12.2], [-0.959, 3.492, -11.772], [-2.231, 5.304, -11.538], [-3.515, 7.163, -11.593], [1.525, 5.401, -11.094], [-4.371, 9.028, -10.742], [-2.32, 2.079, -10.578], [-5.011, 6.266, -10.437], [0.326, 3.945, -10.073], [-0.997, 5.442, -9.508], [-3.701, 5.18, -9.356], [-6.346, 7.405, -9.23], [-6.263, 5.062, -9.204], [-3.7, 2.716, -9.223], [-3.898, 7.616, -9.221], [-1.278, 3.307, -8.927], [-1.234, 1.232, -8.716], [-1.22, 5.585, -8.041], [1.231, 5.029, -8.035], [-3.752, 5.512, -8.006], [-1.239, 7.214, -7.975], [-1.255, 2.406, -7.937], [-3.795, 7.172, -7.934], [-6.314, 5.437, -7.891], [-6.32, 7.079, -7.882], [-2.496, 5.144, -7.213], [-0.005, 5.092, -7.163], [-2.514, 7.511, -7.141], [2.487, 5.028, -7.13], [-5.025, 5.109, -7.137], [-5.041, 7.458, -7.092], [-2.518, 2.483, -7.097], [-0.008, 2.453, -7.086], [-2.52, 3.804, -6.315], [-5.029, 3.786, -6.315], [-0.015, 3.781, -6.277], [-5.028, 8.784, -6.279], [-2.503, 6.308, -6.184], [0.021, 6.296, -6.177], [-0.041, 1.233, -6.165], [-5.025, 6.275, -6.142], [-3.777, 3.792, -5.389], [-1.27, 3.788, -5.377], [-3.768, 8.806, -5.372], [1.257, 3.772, -5.372], [-1.252, 6.296, -5.318], [-3.763, 6.286, -5.301], [-6.303, 6.276, -5.307], [-1.266, 1.247, -5.296], [-3.771, 2.526, -4.459], [-1.258, 5.034, -4.452], [-3.769, 7.554, -4.45], [1.252, 2.514, -4.451], [-1.264, 2.524, -4.451], [-3.773, 5.026, -4.448], [-6.297, 5.024, -4.447], [1.257, 5.02, -4.444], [-5.036, 7.553, -3.561], [-7.553, 5.036, -3.561], [-2.518, 5.036, -3.561], [-2.518, 7.553, -3.561], [-5.036, 5.036, -3.561], [0.0, 2.518, -3.561], [0.0, 5.036, -3.561], [-2.518, 2.518, -3.561], [-5.036, 8.812, -2.67], [0.0, 1.259, -2.67], [-2.518, 6.294, -2.67], [-5.036, 3.777, -2.67], [-5.036, 6.294, -2.67], [0.0, 3.777, -2.67], [0.0, 6.294, -2.67], [-2.518, 3.777, -2.67], [-3.777, 6.294, -1.78], [-3.777, 8.812, -1.78], [-1.259, 3.777, -1.78], [-1.259, 6.294, -1.78], [-3.777, 3.777, -1.78], [-6.294, 6.294, -1.78], [1.259, 3.777, -1.78], [-1.259, 1.259, -1.78], [-3.777, 7.553, -0.89], [-6.294, 5.036, -0.89], [-1.259, 5.036, -0.89], [-3.777, 2.518, -0.89], [-3.777, 5.036, -0.89], [-6.294, 7.553, -0.89], [1.259, 5.036, -0.89], [-1.259, 2.518, -0.89], [-2.518, 5.036, 0.0], [-2.518, 7.553, 0.0], [0.0, 2.518, 0.0], [0.0, 5.036, 0.0], [-2.518, 2.518, 0.0], [-5.036, 5.036, 0.0], [-5.036, 7.553, 0.0], [-7.553, 5.036, 0.0], [-2.518, 6.294, 0.89], [-5.036, 3.777, 0.89], [0.0, 3.777, 0.89], [0.0, 6.294, 0.89], [-2.518, 3.777, 0.89], [-5.036, 6.294, 0.89], [-5.036, 8.812, 0.89], [0.0, 1.259, 0.89], [-1.259, 3.777, 1.78], [-1.259, 6.294, 1.78], [-6.294, 6.294, 1.78], [1.259, 3.777, 1.78], [-1.259, 1.259, 1.78], [-3.777, 3.777, 1.78], [-3.777, 6.294, 1.78], [-3.777, 8.812, 1.78], [-1.259, 5.036, 2.67], [-1.259, 7.553, 2.67], [-6.294, 7.553, 2.67], [1.259, 5.036, 2.67], [-1.259, 2.518, 2.67], [-3.777, 5.036, 2.67], [-3.777, 7.553, 2.67], [-6.294, 5.036, 2.67], [0.0, 2.518, 3.561], [0.0, 5.036, 3.561], [-5.036, 5.036, 3.561], [-5.036, 7.553, 3.561], [-7.553, 5.036, 3.561], [-2.518, 2.518, 3.561], [-2.518, 5.036, 3.561], [-2.518, 7.553, 3.561], [-2.523, 6.294, 4.444], [0.004, 6.295, 4.448], [-2.514, 3.778, 4.447], [0.006, 3.776, 4.453], [-5.035, 3.779, 4.449], [-0.004, 1.256, 4.455], [-5.041, 8.812, 4.456], [-5.042, 6.295, 4.45], [-1.257, 6.31, 5.312], [-1.25, 3.765, 5.324], [-3.775, 3.801, 5.341], [-3.782, 8.796, 5.33], [-6.302, 6.305, 5.339], [-3.786, 6.275, 5.343], [-1.257, 1.236, 5.361], [1.258, 3.794, 5.372], [-1.249, 5.046, 6.154], [-3.783, 2.582, 6.204], [-6.305, 5.031, 6.182], [-1.254, 2.452, 6.231], [-3.786, 7.487, 6.224], [1.255, 2.571, 6.252], [-3.777, 5.043, 6.284], [1.261, 5.033, 6.329], [-2.44, 5.055, 7.089], [-2.527, 2.527, 7.097], [-2.522, 7.56, 7.116], [-0.077, 5.036, 7.152], [-5.112, 5.028, 7.133], [-0.001, 2.511, 7.173], [-5.035, 7.536, 7.151], [-7.481, 5.028, 7.183], [-2.139, 3.791, 7.878], [-2.093, 6.33, 7.924], [-0.412, 6.325, 7.945], [-5.456, 3.769, 7.947], [-0.452, 3.752, 7.982], [-4.631, 8.779, 8.0], [-5.418, 6.272, 7.984], [0.409, 1.259, 8.042], [-2.624, 3.852, 9.116], [-2.467, 6.344, 9.261], [-0.06, 6.268, 9.27], [-4.874, 6.2, 9.238], [-5.084, 3.732, 9.268], [-4.996, 8.727, 9.326], [-0.179, 3.717, 9.361], [0.006, 1.195, 9.346], [-1.436, 4.99, 10.37], [-3.763, 7.578, 10.485], [-1.217, 1.795, 10.78], [-4.334, 4.883, 10.796], [-2.566, 3.391, 11.321], [-5.329, 6.808, 11.611], [-2.846, 5.966, 11.893], [1.095, 3.55, 11.854], [0.012, 5.46, 11.94], [-5.36, 3.797, 12.328], [-1.274, 7.262, 12.402], [-6.516, 5.573, 12.784], [-0.297, 2.351, 12.839], [-1.584, 4.147, 13.123], [-4.111, 7.405, 13.414], [2.055, 4.084, 13.671], [0.806, 5.935, 13.885], [-2.937, 2.678, 14.285], [-4.368, 4.295, 14.418], [-5.633, 6.086, 14.588], [0.686, 2.899, 14.774], [-0.596, 4.632, 15.088], [-1.823, 6.365, 15.422], [-3.223, 8.048, 15.485], [-4.54, 9.68, 15.72], [-2.035, 3.307, 16.156], [-3.353, 4.942, 16.347], [-4.724, 6.651, 16.406], [1.593, 3.346, 16.805], [0.31, 5.081, 17.12], [-0.942, 6.902, 17.267], [-4.716, 3.697, 17.402], [-6.142, 5.312, 17.618], [0.213, 2.09, 18.005], [-1.088, 3.863, 18.168], [-2.418, 5.479, 18.33]]}}, {"contact_face": "(010)", "contact_strains_percent": [3.5, -2.7], "area_angstrom2": 57.1, "formula": "C212Nb40O18", "electron_barrier_eV": 3.37, "hole_barrier_eV": 1.93, "interface_energy_J_per_m2": -1.57, "rough_electron_barriers_at_the_semiconductors_upper_and_lower_faces_from_the_field_in_its_middle_eV": [3.43, 3.31], "k_mesh": [6, 4, 1], "largest_force_eV_per_angstrom": 0.269, "relaxation_settled": true, "thickest_mixed_layer_angstrom": 0.0, "contact_atoms": 72, "contact_atoms_over_3.6_angstrom_from_the_semiconductors": 60, "structure_from_the_learned_potential": {"lattice_angstrom": [[-5.035, -2.518, 0.0], [2.518, -10.071, 0.0], [1.512, 4.657, 36.783]], "species": ["C", "C", "C", "C", "Nb", "Nb", "Nb", "Nb", "Nb", "Nb", "Nb", "Nb", "C", "C", "C", "C", "C", "C", "Nb", "Nb", "Nb", "Nb", "O", "O", "O", "O", "O", "O", "O", "O", "O", "C", "C", "C", "C", "C", "C", "C", "C", "C", "C", "C", "C", "C", "C", "C", "C", "C", "C", "C", "C", "C", "C", "C", "C", "C", "C", "C", "C", "C", "C", "C", "C", "C", "C", "C", "C", "C", "C", "C", "C", "C", "C", "C", "C", "C", "C", "C", "C", "C", "C", "C", "C", "C", "C", "C", "C", "C", "C", "C", "C", "C", "C", "C", "C", "C", "C", "C", "C", "C", "C", "C", "C", "C", "C", "C", "C", "C", "C", "C", "C", "C", "C", "C", "C", "C", "C", "C", "C", "C", "C", "C", "C", "C", "C", "C", "C", "C", "C", "C", "C", "C", "C", "C", "C", "C", "C", "C", "C", "C", "C", "C", "C", "C", "C", "C", "C", "C", "C", "C", "C", "C", "C", "C", "C", "C", "C", "C", "C", "C", "C", "C", "C", "C", "C", "C", "C", "C", "C", "C", "C", "C", "C", "C", "C", "C", "C", "C", "C", "C", "C", "C", "C", "C", "C", "C", "C", "C", "C", "C", "C", "C", "C", "C", "C", "C", "C", "C", "C", "C", "C", "C", "C", "C", "C", "C", "C", "C", "C", "C", "C", "O", "O", "O", "O", "O", "O", "O", "O", "O", "Nb", "Nb", "Nb", "Nb", "C", "C", "C", "C", "C", "C", "Nb", "Nb", "Nb", "Nb", "Nb", "Nb", "Nb", "Nb", "C", "C", "C", "C", "Nb", "Nb", "Nb", "Nb", "C", "C", "C", "C", "C", "C", "Nb", "Nb", "Nb", "Nb", "Nb", "Nb", "Nb", "Nb", "C", "C", "C", "C", "Nb", "Nb", "Nb", "Nb", "C", "C"], "cartesian_positions_angstrom": [[-1.937, -6.932, -14.013], [-1.306, -3.745, -13.999], [-0.679, -0.578, -13.981], [-2.568, -10.054, -13.919], [0.243, -7.173, -13.872], [0.924, -4.129, -13.873], [-3.54, -3.361, -13.846], [-0.338, -10.402, -13.779], [-1.608, -5.304, -12.578], [-1.022, -2.229, -12.566], [2.152, -9.032, -12.47], [-2.245, -8.53, -12.474], [-3.826, -4.983, -12.336], [0.576, -5.656, -12.283], [-3.184, -1.816, -12.161], [-0.06, -8.841, -12.09], [-1.289, -3.764, -11.075], [-2.64, -10.048, -10.945], [0.703, -3.94, -10.866], [-3.24, -3.55, -10.827], [0.332, -7.234, -10.819], [-0.817, -10.308, -10.269], [-3.718, -2.226, -9.361], [-1.127, -8.133, -9.311], [-3.812, -4.974, -9.284], [1.209, -4.872, -9.261], [1.025, -9.488, -9.165], [1.336, -7.013, -8.995], [-1.227, -6.048, -8.782], [-1.212, -1.5, -8.755], [-1.298, -3.77, -8.668], [-1.224, -7.402, -8.164], [1.222, -10.224, -8.093], [-3.772, -2.023, -7.964], [-1.254, -10.509, -7.96], [-3.777, -7.054, -7.96], [-3.779, -5.394, -7.945], [-1.258, -4.964, -7.902], [-1.259, -2.567, -7.889], [1.277, -7.487, -7.886], [-2.49, -7.485, -7.198], [2.506, -10.042, -7.186], [-0.006, -7.56, -7.165], [-0.016, -10.161, -7.133], [-2.489, -10.135, -7.129], [-2.528, -5.042, -7.087], [-2.534, -2.488, -7.081], [0.011, -4.955, -7.085], [0.012, -2.554, -7.072], [-2.497, -8.799, -6.299], [-0.019, -8.838, -6.28], [0.023, -1.248, -6.263], [0.026, -6.272, -6.252], [-2.556, -3.768, -6.231], [-2.566, -11.346, -6.208], [-2.47, -6.285, -6.209], [-2.492, -1.27, -6.172], [-0.012, -3.765, -6.157], [-1.258, -8.806, -5.373], [1.276, -6.291, -5.375], [1.237, -8.82, -5.341], [-3.78, -3.769, -5.341], [-1.234, -6.287, -5.334], [-1.244, -1.253, -5.324], [-1.27, -11.344, -5.323], [-3.762, -6.297, -5.314], [-1.271, -3.773, -5.313], [1.256, -7.546, -4.466], [-1.269, -10.069, -4.46], [-1.25, -7.551, -4.457], [1.256, -10.068, -4.443], [-3.769, -7.56, -4.452], [-3.783, -2.522, -4.441], [-3.775, -5.031, -4.444], [-1.257, -2.516, -4.44], [-1.258, -5.033, -4.436], [-2.518, -10.071, -3.561], [-2.518, -7.553, -3.561], [-2.518, -5.036, -3.561], [-2.518, -2.518, -3.561], [0.0, -10.071, -3.561], [0.0, -7.553, -3.561], [0.0, -5.036, -3.561], [0.0, -2.518, -3.561], [2.518, -10.071, -3.561], [-2.518, -8.812, -2.67], [-2.518, -6.294, -2.67], [-2.518, -3.777, -2.67], [-2.518, -1.259, -2.67], [0.0, -8.812, -2.67], [0.0, -6.294, -2.67], [0.0, -3.777, -2.67], [0.0, -1.259, -2.67], [-2.518, -11.33, -2.67], [-1.259, -11.33, -1.78], [-1.259, -8.812, -1.78], [-1.259, -6.294, -1.78], [-1.259, -3.777, -1.78], [-1.259, -1.259, -1.78], [1.259, -8.812, -1.78], [1.259, -6.294, -1.78], [-3.777, -6.294, -1.78], [-3.777, -3.777, -1.78], [-1.259, -10.071, -0.89], [-1.259, -7.553, -0.89], [-1.259, -5.036, -0.89], [-1.259, -2.518, -0.89], [1.259, -10.071, -0.89], [1.259, -7.553, -0.89], [1.259, -5.036, -0.89], [-3.777, -5.036, -0.89], [-3.777, -2.518, -0.89], [-2.518, -2.518, 0.0], [0.0, -10.071, 0.0], [0.0, -7.553, 0.0], [0.0, -5.036, 0.0], [0.0, -2.518, 0.0], [2.518, -10.071, 0.0], [-2.518, -10.071, 0.0], [-2.518, -7.553, 0.0], [-2.518, -5.036, 0.0], [0.0, -11.33, 0.89], [0.0, -8.812, 0.89], [0.0, -6.294, 0.89], [0.0, -3.777, 0.89], [0.0, -1.259, 0.89], [-2.518, -11.33, 0.89], [-2.518, -8.812, 0.89], [-2.518, -6.294, 0.89], [-2.518, -3.777, 0.89], [-1.259, -3.777, 1.78], [-1.259, -1.259, 1.78], [1.259, -8.812, 1.78], [1.259, -6.294, 1.78], [-3.777, -6.294, 1.78], [-3.777, -3.777, 1.78], [-1.259, -11.33, 1.78], [-1.259, -8.812, 1.78], [-1.259, -6.294, 1.78], [-1.259, -2.518, 2.67], [1.259, -10.071, 2.67], [1.259, -7.553, 2.67], [1.259, -5.036, 2.67], [-3.777, -5.036, 2.67], [-3.777, -2.518, 2.67], [-1.259, -10.071, 2.67], [-1.259, -7.553, 2.67], [-1.259, -5.036, 2.67], [0.0, -5.036, 3.561], [0.0, -2.518, 3.561], [2.518, -10.071, 3.561], [-2.518, -10.071, 3.561], [-2.518, -7.553, 3.561], [-2.518, -5.036, 3.561], [-2.518, -2.518, 3.561], [0.0, -10.071, 3.561], [0.0, -7.553, 3.561], [-2.514, -8.819, 4.439], [-0.003, -6.291, 4.44], [-2.525, -6.29, 4.438], [-0.007, -3.772, 4.448], [0.007, -8.818, 4.447], [-2.524, -3.77, 4.455], [-2.511, -11.335, 4.457], [-2.513, -1.261, 4.463], [-0.006, -1.255, 4.465], [1.263, -6.301, 5.312], [-1.27, -6.301, 5.315], [-1.247, -8.816, 5.323], [-3.783, -6.292, 5.323], [-1.273, -3.77, 5.347], [1.268, -8.82, 5.339], [-1.262, -1.259, 5.373], [-3.785, -3.77, 5.355], [-1.247, -11.331, 5.357], [-3.76, -7.561, 6.181], [-1.281, -5.04, 6.186], [-1.253, -7.557, 6.202], [1.249, -7.557, 6.203], [-3.814, -5.031, 6.222], [-1.246, -10.065, 6.223], [1.273, -10.072, 6.26], [-1.282, -2.516, 6.285], [-3.76, -2.518, 6.283], [0.026, -5.046, 7.01], [-2.533, -10.054, 7.058], [-2.58, -5.039, 7.071], [-2.479, -7.55, 7.096], [-0.031, -7.548, 7.109], [0.036, -10.066, 7.133], [-0.043, -2.532, 7.165], [-5.004, -2.509, 7.177], [-2.521, -2.524, 7.244], [-0.01, -6.256, 7.921], [-2.522, -6.28, 7.939], [-0.007, -3.864, 7.947], [-2.507, -8.824, 7.967], [-2.507, -11.245, 7.988], [-0.016, -8.804, 8.012], [-2.553, -3.85, 8.082], [-0.001, -1.264, 8.116], [0.005, -11.276, 8.132], [-1.263, -5.922, 8.742], [1.255, -6.251, 8.77], [-1.242, -4.283, 8.778], [-3.776, -6.368, 8.8], [1.263, -8.664, 8.813], [-1.286, -10.892, 8.897], [-1.276, -9.197, 8.903], [-3.799, -3.938, 9.038], [-1.24, -1.135, 9.056], [1.244, -7.432, 9.58], [-3.75, -7.598, 9.603], [-3.793, -5.267, 9.673], [1.285, -9.706, 9.69], [-1.269, -6.358, 10.008], [-1.1, -4.019, 10.065], [-1.388, -11.323, 10.232], [-1.122, -1.694, 10.243], [-1.332, -8.838, 10.247], [-4.674, -2.984, 11.249], [-1.098, -7.088, 11.737], [-2.198, -10.065, 11.74], [-0.921, -3.754, 11.87], [-2.9, -3.485, 11.912], [0.851, -7.276, 11.995], [-0.428, -2.152, 13.166], [-2.311, -11.706, 13.162], [-1.071, -5.413, 13.23], [-1.687, -8.568, 13.225], [-3.29, -4.995, 13.441], [-2.615, -1.978, 13.483], [1.13, -5.747, 13.507], [0.54, -8.8, 13.504], [-0.136, -0.599, 14.743], [-1.976, -10.173, 14.797], [-1.411, -6.915, 14.805], [-0.727, -3.886, 14.869], [-2.956, -3.506, 14.905], [0.824, -7.285, 14.938], [-3.582, -6.632, 14.961], [0.203, -10.43, 14.962], [-2.736, -1.914, 16.502], [1.041, -5.695, 16.518], [-3.164, -5.088, 16.501], [0.632, -8.873, 16.513], [-2.312, -11.682, 16.489], [-1.066, -5.399, 16.488], [0.204, -10.428, 18.076], [-3.576, -6.649, 18.071], [-2.947, -3.502, 18.097], [0.831, -7.279, 18.102], [-0.732, -3.867, 18.162], [-1.986, -10.16, 18.168], [-0.124, -0.612, 18.164], [-1.388, -6.908, 18.165], [0.502, -8.792, 19.586], [-3.273, -5.027, 19.576], [-2.615, -1.985, 19.583], [1.152, -5.756, 19.585], [-2.315, -11.68, 19.65], [-1.059, -5.393, 19.648], [-0.429, -2.251, 19.673], [-1.687, -8.524, 19.68], [-2.114, -10.074, 21.232], [-0.837, -3.818, 21.249], [-0.005, -0.686, 21.222], [-1.263, -6.969, 21.256], [0.831, -7.254, 21.27], [-2.942, -3.519, 21.258]]}, "structure_relaxed_in_r2scan": {"lattice_angstrom": [[-5.035, -2.518, 0.0], [2.518, -10.071, 0.0], [1.592, 4.728, 36.749]], "species": ["C", "C", "C", "C", "Nb", "Nb", "Nb", "Nb", "Nb", "Nb", "Nb", "Nb", "C", "C", "C", "C", "C", "C", "Nb", "Nb", "Nb", "Nb", "O", "O", "O", "O", "O", "O", "O", "O", "O", "C", "C", "C", "C", "C", "C", "C", "C", "C", "C", "C", "C", "C", "C", "C", "C", "C", "C", "C", "C", "C", "C", "C", "C", "C", "C", "C", "C", "C", "C", "C", "C", "C", "C", "C", "C", "C", "C", "C", "C", "C", "C", "C", "C", "C", "C", "C", "C", "C", "C", "C", "C", "C", "C", "C", "C", "C", "C", "C", "C", "C", "C", "C", "C", "C", "C", "C", "C", "C", "C", "C", "C", "C", "C", "C", "C", "C", "C", "C", "C", "C", "C", "C", "C", "C", "C", "C", "C", "C", "C", "C", "C", "C", "C", "C", "C", "C", "C", "C", "C", "C", "C", "C", "C", "C", "C", "C", "C", "C", "C", "C", "C", "C", "C", "C", "C", "C", "C", "C", "C", "C", "C", "C", "C", "C", "C", "C", "C", "C", "C", "C", "C", "C", "C", "C", "C", "C", "C", "C", "C", "C", "C", "C", "C", "C", "C", "C", "C", "C", "C", "C", "C", "C", "C", "C", "C", "C", "C", "C", "C", "C", "C", "C", "C", "C", "C", "C", "C", "C", "C", "C", "C", "C", "C", "C", "C", "C", "C", "C", "C", "O", "O", "O", "O", "O", "O", "O", "O", "O", "Nb", "Nb", "Nb", "Nb", "C", "C", "C", "C", "C", "C", "Nb", "Nb", "Nb", "Nb", "Nb", "Nb", "Nb", "Nb", "C", "C", "C", "C", "Nb", "Nb", "Nb", "Nb", "C", "C", "C", "C", "C", "C", "Nb", "Nb", "Nb", "Nb", "Nb", "Nb", "Nb", "Nb", "C", "C", "C", "C", "Nb", "Nb", "Nb", "Nb", "C", "C"], "cartesian_positions_angstrom": [[-2.013, -6.946, -14.01], [-1.382, -3.762, -13.98], [-0.754, -0.605, -13.991], [-2.636, -10.075, -13.91], [0.184, -7.19, -13.847], [0.838, -4.146, -13.84], [-3.607, -3.401, -13.838], [-0.425, -10.418, -13.768], [-1.687, -5.332, -12.522], [-1.095, -2.224, -12.516], [2.068, -9.077, -12.447], [-2.318, -8.55, -12.439], [-3.899, -5.029, -12.364], [0.505, -5.676, -12.285], [-3.276, -1.84, -12.205], [-0.137, -8.84, -12.114], [-1.388, -3.773, -11.082], [-2.686, -10.081, -10.964], [0.628, -3.973, -10.861], [-3.37, -3.553, -10.829], [0.258, -7.27, -10.792], [-0.817, -10.337, -10.312], [-3.724, -2.257, -9.349], [-1.154, -8.118, -9.319], [-3.829, -4.985, -9.292], [1.204, -4.876, -9.269], [0.99, -9.487, -9.166], [1.358, -7.007, -9.002], [-1.216, -6.048, -8.787], [-1.22, -1.496, -8.761], [-1.308, -3.766, -8.683], [-1.228, -7.395, -8.165], [1.211, -10.233, -8.094], [-3.776, -2.032, -7.969], [-1.249, -10.512, -7.966], [-3.786, -7.065, -7.974], [-3.785, -5.4, -7.962], [-1.26, -4.958, -7.912], [-1.263, -2.571, -7.899], [1.283, -7.482, -7.895], [-2.501, -7.486, -7.208], [2.504, -10.043, -7.192], [-0.005, -7.55, -7.176], [-0.012, -10.16, -7.139], [-2.49, -10.135, -7.13], [-2.532, -5.042, -7.096], [-2.536, -2.487, -7.088], [0.01, -4.958, -7.088], [0.008, -2.558, -7.08], [-2.497, -8.798, -6.301], [-0.024, -8.836, -6.284], [0.022, -1.253, -6.267], [0.021, -6.272, -6.25], [-2.563, -3.767, -6.234], [-2.561, -11.348, -6.211], [-2.479, -6.287, -6.209], [-2.496, -1.266, -6.176], [-0.014, -3.766, -6.156], [-1.262, -8.811, -5.376], [1.274, -6.29, -5.373], [1.235, -8.823, -5.35], [-3.787, -3.77, -5.343], [-1.24, -6.286, -5.337], [-1.245, -1.258, -5.331], [-1.268, -11.343, -5.326], [-3.766, -6.297, -5.315], [-1.277, -3.77, -5.317], [1.257, -7.553, -4.466], [-1.267, -10.072, -4.459], [-1.25, -7.554, -4.461], [1.256, -10.074, -4.448], [-3.767, -7.557, -4.451], [-3.782, -2.52, -4.443], [-3.775, -5.031, -4.446], [-1.258, -2.515, -4.44], [-1.26, -5.032, -4.441], [-2.518, -10.071, -3.561], [-2.518, -7.553, -3.561], [-2.518, -5.036, -3.561], [-2.518, -2.518, -3.561], [0.0, -10.071, -3.561], [0.0, -7.553, -3.561], [0.0, -5.036, -3.561], [0.0, -2.518, -3.561], [2.518, -10.071, -3.561], [-2.518, -8.812, -2.67], [-2.518, -6.294, -2.67], [-2.518, -3.777, -2.67], [-2.518, -1.259, -2.67], [0.0, -8.812, -2.67], [0.0, -6.294, -2.67], [0.0, -3.777, -2.67], [0.0, -1.259, -2.67], [-2.518, -11.33, -2.67], [-1.259, -11.33, -1.78], [-1.259, -8.812, -1.78], [-1.259, -6.294, -1.78], [-1.259, -3.777, -1.78], [-1.259, -1.259, -1.78], [1.259, -8.812, -1.78], [1.259, -6.294, -1.78], [-3.777, -6.294, -1.78], [-3.777, -3.777, -1.78], [-1.259, -10.071, -0.89], [-1.259, -7.553, -0.89], [-1.259, -5.036, -0.89], [-1.259, -2.518, -0.89], [1.259, -10.071, -0.89], [1.259, -7.553, -0.89], [1.259, -5.036, -0.89], [-3.777, -5.036, -0.89], [-3.777, -2.518, -0.89], [-2.518, -2.518, 0.0], [0.0, -10.071, 0.0], [0.0, -7.553, 0.0], [0.0, -5.036, 0.0], [0.0, -2.518, 0.0], [2.518, -10.071, 0.0], [-2.518, -10.071, 0.0], [-2.518, -7.553, 0.0], [-2.518, -5.036, 0.0], [0.0, -11.33, 0.89], [0.0, -8.812, 0.89], [0.0, -6.294, 0.89], [0.0, -3.777, 0.89], [0.0, -1.259, 0.89], [-2.518, -11.33, 0.89], [-2.518, -8.812, 0.89], [-2.518, -6.294, 0.89], [-2.518, -3.777, 0.89], [-1.259, -3.777, 1.78], [-1.259, -1.259, 1.78], [1.259, -8.812, 1.78], [1.259, -6.294, 1.78], [-3.777, -6.294, 1.78], [-3.777, -3.777, 1.78], [-1.259, -11.33, 1.78], [-1.259, -8.812, 1.78], [-1.259, -6.294, 1.78], [-1.259, -2.518, 2.67], [1.259, -10.071, 2.67], [1.259, -7.553, 2.67], [1.259, -5.036, 2.67], [-3.777, -5.036, 2.67], [-3.777, -2.518, 2.67], [-1.259, -10.071, 2.67], [-1.259, -7.553, 2.67], [-1.259, -5.036, 2.67], [0.0, -5.036, 3.561], [0.0, -2.518, 3.561], [2.518, -10.071, 3.561], [-2.518, -10.071, 3.561], [-2.518, -7.553, 3.561], [-2.518, -5.036, 3.561], [-2.518, -2.518, 3.561], [0.0, -10.071, 3.561], [0.0, -7.553, 3.561], [-2.512, -8.819, 4.438], [-0.0, -6.294, 4.436], [-2.522, -6.29, 4.438], [-0.008, -3.772, 4.448], [0.006, -8.817, 4.446], [-2.525, -3.77, 4.457], [-2.509, -11.335, 4.458], [-2.512, -1.262, 4.464], [-0.003, -1.255, 4.465], [1.263, -6.299, 5.312], [-1.265, -6.294, 5.316], [-1.247, -8.814, 5.328], [-3.782, -6.29, 5.322], [-1.274, -3.769, 5.346], [1.266, -8.818, 5.342], [-1.258, -1.264, 5.373], [-3.785, -3.768, 5.362], [-1.245, -11.333, 5.363], [-3.755, -7.561, 6.181], [-1.27, -5.036, 6.192], [-1.254, -7.553, 6.206], [1.25, -7.553, 6.206], [-3.808, -5.031, 6.227], [-1.239, -10.066, 6.225], [1.28, -10.073, 6.26], [-1.28, -2.52, 6.289], [-3.77, -2.514, 6.295], [0.034, -5.048, 7.019], [-2.526, -10.054, 7.059], [-2.57, -5.039, 7.074], [-2.482, -7.559, 7.098], [-0.03, -7.549, 7.11], [0.039, -10.068, 7.138], [-0.038, -2.53, 7.168], [-5.008, -2.508, 7.192], [-2.526, -2.524, 7.246], [0.001, -6.262, 7.932], [-2.52, -6.289, 7.942], [0.001, -3.864, 7.957], [-2.5, -8.831, 7.978], [-2.505, -11.241, 7.998], [-0.016, -8.805, 8.019], [-2.549, -3.852, 8.094], [0.008, -1.267, 8.128], [-0.005, -11.275, 8.148], [-1.26, -5.934, 8.742], [1.263, -6.263, 8.787], [-1.234, -4.283, 8.781], [-3.768, -6.377, 8.814], [1.262, -8.68, 8.818], [-1.295, -10.882, 8.907], [-1.273, -9.197, 8.914], [-3.795, -3.934, 9.044], [-1.24, -1.092, 9.065], [1.247, -7.459, 9.594], [-3.733, -7.609, 9.61], [-3.78, -5.275, 9.681], [1.289, -9.744, 9.696], [-1.265, -6.366, 9.994], [-1.078, -4.02, 10.052], [-1.404, -11.306, 10.236], [-1.106, -1.677, 10.26], [-1.321, -8.831, 10.25], [-4.695, -2.973, 11.292], [-1.104, -6.988, 11.755], [-2.158, -10.04, 11.741], [-0.914, -3.7, 11.844], [-2.899, -3.438, 11.953], [0.867, -7.235, 12.012], [-0.421, -2.124, 13.2], [-2.283, -11.649, 13.209], [-1.056, -5.354, 13.258], [-1.672, -8.506, 13.24], [-3.292, -4.973, 13.416], [-2.593, -1.91, 13.491], [1.157, -5.678, 13.454], [0.543, -8.762, 13.475], [-0.117, -0.557, 14.739], [-1.967, -10.103, 14.794], [-1.389, -6.863, 14.798], [-0.728, -3.846, 14.854], [-2.953, -3.45, 14.909], [0.842, -7.233, 14.928], [-3.57, -6.596, 14.97], [0.216, -10.372, 14.976], [-2.746, -1.866, 16.51], [1.035, -5.646, 16.51], [-3.147, -5.044, 16.491], [0.656, -8.825, 16.509], [-2.301, -11.633, 16.491], [-1.058, -5.345, 16.489], [0.21, -10.382, 18.067], [-3.567, -6.601, 18.047], [-2.939, -3.454, 18.073], [0.843, -7.228, 18.076], [-0.734, -3.811, 18.174], [-1.983, -10.097, 18.177], [-0.11, -0.575, 18.168], [-1.37, -6.865, 18.164], [0.514, -8.756, 19.558], [-3.26, -4.991, 19.546], [-2.618, -1.931, 19.556], [1.152, -5.699, 19.564], [-2.315, -11.633, 19.652], [-1.053, -5.348, 19.649], [-0.423, -2.204, 19.67], [-1.68, -8.475, 19.669], [-2.124, -10.029, 21.212], [-0.848, -3.763, 21.23], [0.02, -0.646, 21.204], [-1.252, -6.924, 21.232], [0.833, -7.206, 21.244], [-2.937, -3.476, 21.235]]}}], "run_times": ["structure search with the learned potential PET-MAD, 7 runs (187 to 270 atoms): 1,716 to 2,842 s each on 16 vCPUs (AMD EPYC).", "r²SCAN relaxation in our DFT code, 3 runs (217 to 270 atoms): 251 to 542 s each on 16 vCPUs (AMD EPYC, Intel Xeon).", "r²SCAN single point in our DFT code, 3 runs (217 to 270 atoms): 490 to 1,426 s each on 16 vCPUs (AMD EPYC)."]}